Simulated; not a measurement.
{"formula": "K2Ga4O7", "space_group": "P-31m", "property": "band gap", "method": {"name": "HSE06, without phonons or spin–orbit coupling, but for the values that name the coupling", "program": "dft", "known_error": "In our tests on crystals other than halides to which it gave 4 to 6 eV, HSE06 missed 14 measured band gaps by 0.4 eV on average, nearly always too narrow, and 28 edges of absorption by as much, either way."}, "notes": ["HSE06's band edges were sought on its k-mesh, at points where the ground state's bands lie at or near their edges, and where its own levels pointed to a narrower gap. So a place that symmetry doesn't fix is usually taken from those bands, and is only rough.", "Coordinates of k are in the reciprocal axes of the conventional cell."], "structure": {"cell": {"a": 5.122, "c": 6.801}, "sites": [["K", "2c", "1/3", "2/3", 0], ["Ga", "2d", "1/3", "2/3", 0.5], ["Ga", "2e", 0, 0, 0.2709], ["O", "1a", 0, 0, 0], ["O", "6k", 0.352, 0, 0.337]], "relaxed_in": "r²SCAN", "starting_structure": "a calculated one, made by putting other elements into a structure from the Materials Project or the Crystallography Open Database and relaxing it with the learned potential PET-OMat"}, "values": {"band_gap_eV": 4.89, "gap_type": "indirect", "valence_top_at": "near k = (0.2, −0.1, 0.05)", "conduction_bottom_at": "Γ", "least_direct_gap_eV": 4.93, "least_direct_gap_at": "Γ", "band_gap_with_spin_orbit_eV": 4.89}, "ground_state": {"method": "r²SCAN", "program": "dft", "energy_above_hull_meV_per_atom": 0, "band_gap_eV": 3.83, "magnetic_order": "none"}, "notes_on_the_results": {"notes": ["At their nearest, the two edges' k-points lie 0.26 Å⁻¹ apart.", "Spin–orbit coupling doesn't change the gap in r²SCAN on this structure, and so is taken not to change HSE06's."]}, "run_times": {"this_property": ["HSE06 single point with band energies (13 atoms, 48 k-points, bands at 4 k-points): 14 s on 16 vCPUs (AMD EPYC).", "r²SCAN+SOC single point with band energies (13 atoms, 81 k-points, with a search for the band edges over many further k-points): 16 s on 16 vCPUs (Intel Xeon).", "Together these used 8.0 vCPU-minutes.", "Of these, the runs added for a study of the band edges with spin–orbit coupling (methods run: r²SCAN+SOC) used 4.3 vCPU-minutes.", "A calculation may also rest on runs that weren't added for it."]}}